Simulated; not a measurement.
{"formula": "Ti5Al2C3", "space_group": "R-3m", "property": "plasma frequency and Fermi velocity", "method": {"name": "r²SCAN", "program": "The DFT code and BoltzTraP2 26.3.1", "known_error": "In our tests on 28 metals, its plasma frequencies missed the measured ones by 13% in the median and were mostly too high, most of all in the magnets Fe and FeSn, at 1.7 and 2.6 times the measured."}, "notes": ["BoltzTraP2 interpolated the bands from 1250 irreducible k-points. The sums over the Fermi surface are at 300 K, without spin–orbit coupling. The plasma frequency is Drude's, unscreened. All electrons are taken to have one mean free path λ, which isn't calculated. Correlations that make electrons heavier are left out."], "structure": {"cell": {"a": 3.064, "c": 48.531}, "sites": [["Ti", "3a", 0, 0, 0], ["Ti", "6c", 0, 0, 0.1903], ["Ti", "6c", 0, 0, 0.2845], ["Al", "6c", 0, 0, 0.0961], ["C", "3b", 0, 0, 0.5], ["C", "6c", 0, 0, 0.36]], "relaxed_in": "r²SCAN", "starting_structure": "a calculated one from the Materials Project"}, "values": {"plasma_frequency_eV": 3.44, "rms_fermi_velocity_1e5_m_per_s": 4.4, "resistivity_times_mean_free_path_1e-16_ohm_m2": 19.1, "lowest_plasma_frequency_eV": 1.5, "highest_plasma_frequency_eV": 4.07, "resistivity_times_mean_free_path_along_best_axis_1e-16_ohm_m2": 13.9, "resistivity_times_mean_free_path_along_worst_axis_1e-16_ohm_m2": 77.5}, "ground_state": {"method": "r²SCAN", "program": "dft", "energy_above_hull_meV_per_atom": 0, "magnetic_order": "none"}, "notes_on_the_results": {"notes": ["The plasma frequency is 4.07 eV in the ab plane and 1.50 along c, with a root mean square of 3.44.", "The resistivity times λ is 13.9 × 10⁻¹⁶ Ω m² in the ab plane and 77.5 along c, with a harmonic mean of 19.1."]}, "run_times": {"this_property": ["r²SCAN single point with band energies (10 atoms, 338 k-points, bands at 65 k-points): 21 s on 4 vCPUs (Intel Xeon).", "r²SCAN single point with band energies, 6 runs (10 atoms, 338 k-points): from 6 s (bands at 320 k-points) to 27 s (bands at 1,250 k-points) on 16 vCPUs, summing to 80 s.", "BoltzTraP2, band interpolation and Boltzmann transport, 4 runs (10 atoms, 5 bands): from 4 s (65 irreducible k-points) to 17 s (1,250 irreducible k-points) on 4 vCPUs, summing to 33 s.", "Together these used 25 vCPU-minutes."]}}